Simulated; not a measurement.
{"material": "Ce(001) on B-ended W₂B(001) (CuAl₂ structure)", "family": "metal films on borides", "design": {"metal": "Ce(001)", "substrate": "W2B(001):B"}, "method": "The DFT code. r²SCAN+rVV10 with PAW at 450 eV, with spin where the film is Fe, Co, Ni or Cr. A film of four planes (six for Ga, Sb and Bi) is strained to share a cell with the ceramic's slab, usually of up to 140 atoms. PET-MAD picks the best of 16 placings, and DFT relaxes the ceramic's upper half and the film's two nearest planes, with the rest of the film rigid. Each material's crystal and surface energy were calculated once beforehand, and aren't among a design's timed runs.", "check_against_measurements": {"summary": "The work of adhesion was compared with published wetting, mostly read at second hand (Samsonov 1973, Passerone 2006 and 2007, and others). Nearly all is of liquid drops, whose works were divided by 0.78, the median ratio of the liquids' measured tensions to the calculated surface energies. On 18 pairs, changes were 1.21 J/m² off, against 1.36 for predicting none. All 18 were calculated to wet fully, though 13 were measured at over 90°, perhaps on oxidised faces. Each value is then twice the metal's surface energy, whatever the substrate. With one disputed pair, Cu on TiB₂, the method is no better than predicting no change. The height is unchecked. Those pairs are all on TiB₂, ZrB₂ and HfB₂, so the other borides are unchecked, as are films of Sb, Bi and compounds.", "properties": {"work of adhesion": {"bar": "missed, with an error in a change of 1.21 J/m² where at most 0.45 was allowed, and 55% of signs right where 80% were needed", "least_change_taken_as_resolved": "1.3 J/m²"}}}, "no_result": "A structure did not settle.", "run_times": ["search of a film's placings with PET-MAD (144 atoms): 124 s on 16 vCPUs (Intel Xeon).", "r²SCAN+rVV10 relaxation of a slab, 14 runs (48 to 144 atoms): 5,069 to 10,373 s each on 16 vCPUs (Intel Xeon).", "r²SCAN+rVV10 relaxation of a slab (96 atoms): 168 s on 16 vCPUs (Intel Xeon)."]}